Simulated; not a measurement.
{"material": "amorphous SiO₂/largely crystalline HfO₂ with an oxide layer of 75% Sc and 25% V", "family": "dipole layers between amorphous silica and largely crystalline hafnia", "design": {"dopant": "V", "codopant": "Sc", "share": 75}, "added_cations_1e14_per_cm2": {"Sc": 5.44, "V": 1.81}, "method": "Learned potentials made this structure. NEP89 quenched the two films, and PET-MAD relaxed them, and then, with every mass set to 25 u, melted the middle of the stack at 5000 K, held it at 3200 K for 4.5 ps, cooled it to 1400 K in 9 ps and then to 100 K, and relaxed it. r²SCAN at 500 eV (PAW, Γ point, dipole correction) then relaxed it for up to 12 steps, towards 0.12 eV/Å. Atoms tagged 0 stayed where the potentials put them, and those tagged 2 moved as one body. The undoped stacks' and crystalline oxides' values were calculated beforehand in the DFT code, with the same PAW files. A threshold shift is the vacuum step of a blank, which is the same stack with a layer of HfO₂, less this stack's.", "check_against_measurements": "This method missed its check: for six elements, differences between mean shifts were 0.32 V off, where 0.25 was allowed and predicting no change gives 0.44. That supports a large change's direction, and not its size. The other quantities are unchecked. Measured with Sc alone, in other stacks: −0.05 V for a whole film of its oxide, with fixed charge taken out (Adachi et al., ECS Transactions 11(4), 157, 2007). No measured shift was compared for V.", "limits": "There is no silicon channel, gate metal or fixed charge, and the layer was put at the interface by hand. The potentials have no explicit long-range electrostatics. PET-MAD's energies favour large dipoles more than r²SCAN's do, so it probably exaggerates differences between layers. The slab's free faces can set its gap. The melt's height is fixed by an assumed volume for each oxide, which the added thickness mostly repeats.", "note": "This is one small glass. Its step scatters from glass to glass by 0.6 to 1.2 V, depending on the layer, so only the mean of many is a prediction. A state's shares are as the DFT code divides it among the atoms, and another division would give other shares.", "zero_of_the_shifts": "The blank only adds HfO₂ to HfO₂, which should shift nothing, yet its vacuum step lies 0.26 ± 0.05 V from that of the stack with no layer, for an unknown cause. So the zero of these shifts is unsure by about that much, and those from the blank were mostly more negative than the measured ones. This layer's mean shift is negative from the blank and positive from the stack with no layer, so the calculation doesn't show which way it moves a threshold.", "threshold_shift_of_all_cells_V": {"mean": -0.195, "standard_error": 0.083, "cells": 126, "mean_from_the_stack_with_no_layer": 0.074}, "r2SCAN": {"vacuum_step_hafnia_less_silica_eV": -1.707, "slab_gap_eV": 2.774, "highest_filled_state_shares": {"O": 0.94, "Si": 0.0, "Hf": 0.04, "Sc": 0.01, "V": 0.0}, "lowest_empty_state_shares": {"O": 0.27, "Si": 0.0, "Hf": 0.05, "Sc": 0.01, "V": 0.67}, "threshold_shift_V": -0.198, "largest_force_left_eV_per_angstrom": 0.102, "dopants": {"Sc": {"effective_coordination_number": 4.9, "oxygen_bond_angstrom": 2.078, "share_of_its_oxygens_on_Si": 0.21, "share_of_its_oxygens_on_Hf": 0.61}, "V": {"effective_coordination_number": 3.89, "oxygen_bond_angstrom": 1.706, "share_of_its_oxygens_on_Si": 0.0, "share_of_its_oxygens_on_Hf": 0.5}}, "Si_O_Si_bridges": 45, "oxygens_on_one_Si": 6, "O_O_bonds": 0}, "structure_from_the_learned_potentials": {"cell_angstrom": [10.5, 10.5, 29.0], "elements": "O O O O O Si O Si O O O O Si O Si O Si O Si O O O O Si O Si Si Si O Si O O O Si O Si Si O Si Si O O Si O O Si O Si O O O O O O O Si Si O O O O Si O O O O O O Si O O Si O Hf O O O O Hf Hf O O Hf O O Hf O O Hf O Hf O O O O O Hf O Hf O O O O O O O Hf O O O Hf Hf Hf O O Hf O Hf Hf O O O Hf Hf Hf O O O O O O Hf Hf Hf O O Hf O O O O O O Hf O O Sc V O O Sc O Sc O O O O Sc O O O O V Sc Sc O", "tags": "0001011101010110011000000001011011100000001011011100110001011111101111011222212112112211212122221211222212212112211212122211112221121112111112121111111111111111111111", "positions_angstrom": [[1.98, 3.914, 7.848], [7.871, 2.614, 7.966], [5.545, 5.747, 6.47], [5.021, 8.086, 10.18], [4.013, 0.08, 5.89], [1.698, 1.773, 12.957], [5.786, 4.147, 10.751], [2.961, 4.495, 12.195], [9.98, 6.447, 5.088], [9.372, 5.741, 12.068], [4.756, 4.007, 8.238], [5.009, 10.276, 11.595], [0.583, 4.335, 8.578], [7.301, 9.353, 9.777], [4.106, 9.016, 11.115], [0.914, 9.46, 8.828], [7.845, 2.907, 6.351], [1.872, 3.458, 12.95], [1.956, 0.045, 9.373], [8.814, 4.104, 5.83], [8.344, 1.584, 5.516], [6.611, 7.559, 8.147], [1.002, 4.284, 5.435], [5.262, 9.753, 6.506], [1.362, 9.98, 6.314], [8.335, 0.04, 6.038], [10.143, 5.045, 5.929], [10.133, 0.991, 10.9], [5.351, 8.254, 5.883], [5.778, 3.758, 12.361], [7.669, 2.632, 17.738], [2.798, 0.661, 8.142], [9.082, 7.306, 10.002], [8.549, 8.749, 10.648], [2.979, 1.374, 12.053], [9.176, 7.733, 5.727], [5.084, 4.227, 6.668], [10.095, 8.07, 7.024], [2.203, 3.553, 6.26], [0.196, 9.522, 7.379], [6.27, 3.27, 6.1], [4.989, 9.603, 8.093], [4.51, 1.31, 11.537], [9.394, 0.018, 7.293], [8.851, 1.945, 10.497], [4.555, 3.63, 9.809], [2.123, 1.965, 5.955], [2.209, 7.514, 12.93], [9.63, 9.974, 10.721], [4.493, 2.009, 10.047], [6.756, 10.362, 6.377], [8.835, 9.25, 5.109], [0.84, 8.016, 12.229], [3.57, 8.059, 12.268], [10.26, 2.956, 8.751], [2.582, 0.539, 6.542], [6.294, 7.138, 6.6], [2.875, 9.702, 10.361], [7.734, 7.048, 5.919], [4.388, 4.431, 12.935], [8.472, 4.568, 9.809], [9.452, 5.759, 10.456], [7.046, 4.152, 13.194], [2.229, 5.848, 12.76], [1.024, 1.162, 10.06], [10.331, 5.324, 7.531], [3.199, 4.254, 10.596], [0.458, 5.23, 9.951], [8.743, 3.037, 9.287], [5.524, 2.15, 12.459], [3.7, 4.014, 5.852], [5.996, 8.714, 9.062], [2.175, 7.94, 14.456], [1.753, 7.402, 22.384], [5.251, 0.718, 23.912], [0.003, 1.032, 22.085], [5.25, 3.526, 23.849], [3.519, 2.396, 18.233], [8.754, 2.151, 22.379], [5.647, 2.184, 18.238], [9.918, 3.693, 14.856], [1.751, 0.719, 23.907], [3.478, 3.902, 19.746], [9.364, 9.778, 18.812], [5.254, 8.779, 23.858], [5.254, 7.403, 22.388], [8.749, 4.868, 19.896], [10.23, 6.276, 14.421], [3.504, 10.067, 23.483], [1.778, 7.543, 20.306], [0.004, 10.069, 23.481], [1.615, 10.085, 19.771], [3.502, 1.033, 22.091], [8.753, 5.966, 23.909], [5.248, 5.965, 23.911], [7.007, 8.811, 21.906], [1.901, 1.139, 18.489], [0.002, 6.285, 22.089], [8.577, 1.118, 18.65], [8.779, 7.718, 20.217], [1.751, 5.965, 23.905], [3.502, 6.286, 22.089], [1.749, 3.526, 23.844], [7.002, 6.286, 22.096], [1.759, 2.342, 20.196], [3.496, 3.555, 21.894], [0.0, 4.815, 23.474], [1.623, 4.864, 19.751], [0.002, 8.806, 21.903], [10.319, 4.781, 17.92], [10.451, 3.659, 19.744], [3.499, 4.816, 23.475], [5.251, 2.151, 22.382], [8.266, 7.916, 16.921], [5.195, 8.091, 20.227], [7.004, 10.069, 23.487], [5.351, 2.615, 20.213], [1.751, 2.15, 22.376], [0.121, 8.646, 19.852], [1.756, 8.777, 23.853], [8.751, 3.527, 23.848], [10.498, 3.557, 21.891], [1.739, 6.022, 17.968], [6.971, 8.666, 19.558], [9.767, 9.428, 16.71], [4.918, 5.356, 20.292], [7.001, 3.56, 21.896], [7.003, 1.036, 22.098], [8.754, 8.778, 23.861], [10.244, 9.201, 14.794], [6.821, 0.256, 19.166], [7.001, 4.816, 23.48], [6.692, 4.58, 20.009], [3.312, 8.777, 19.743], [3.765, 10.369, 18.459], [8.757, 0.72, 23.908], [9.727, 7.869, 13.364], [1.823, 5.353, 16.171], [1.168, 10.251, 17.009], [3.226, 7.572, 18.167], [8.966, 2.205, 20.291], [3.511, 8.809, 21.902], [0.158, 7.517, 18.125], [8.754, 7.405, 22.389], [5.82, 8.678, 17.764], [3.493, 5.069, 18.112], [9.338, 3.412, 16.695], [4.812, 9.907, 17.082], [5.834, 4.159, 18.216], [5.75, 6.506, 16.225], [8.666, 4.984, 13.801], [7.733, 6.87, 14.309], [4.99, 6.363, 18.154], [5.586, 0.852, 16.674], [0.209, 1.411, 12.376], [1.862, 1.086, 14.377], [3.877, 9.505, 15.796], [8.937, 6.263, 18.397], [8.9, 0.614, 16.652], [8.179, 5.249, 16.463], [6.935, 6.532, 18.943], [0.062, 2.198, 18.169], [7.38, 6.699, 15.951], [1.921, 9.782, 15.151], [1.076, 4.894, 14.53], [8.238, 8.468, 12.196]]}, "structure_after_r2SCAN": {"cell_angstrom": [10.5, 10.5, 29.0], "elements": "O O O O O Si O Si O O O O Si O Si O Si O Si O O O O Si O Si Si Si O Si O O O Si O Si Si O Si Si O O Si O O Si O Si O O O O O O O Si Si O O O O Si O O O O O O Si O O Si O Hf O O O O Hf Hf O O Hf O O Hf O O Hf O Hf O O O O O Hf O Hf O O O O O O O Hf O O O Hf Hf Hf O O Hf O Hf Hf O O O Hf Hf Hf O O O O O O Hf Hf Hf O O Hf O O O O O O Hf O O Sc V O O Sc O Sc O O O O Sc O O O O V Sc Sc O", "tags": "0001011101010110011000000001011011100000001011011100110001011111101111011222212112112211212122221211222212212112211212122211112221121112111112121111111111111111111111", "positions_angstrom": [[1.98, 3.914, 7.848], [7.871, 2.614, 7.966], [5.545, 5.747, 6.47], [4.966, 8.046, 10.152], [4.013, 0.08, 5.89], [1.683, 1.708, 12.984], [5.765, 4.09, 10.76], [2.939, 4.441, 12.231], [9.98, 6.447, 5.088], [9.346, 5.696, 12.091], [4.756, 4.007, 8.238], [4.977, 10.224, 11.587], [0.583, 4.335, 8.578], [7.265, 9.31, 9.835], [4.063, 8.971, 11.105], [0.914, 9.46, 8.828], [7.845, 2.907, 6.351], [1.875, 3.393, 13.018], [1.948, 0.048, 9.372], [8.814, 4.104, 5.83], [8.344, 1.584, 5.516], [6.611, 7.559, 8.147], [1.002, 4.284, 5.435], [5.262, 9.753, 6.506], [1.362, 9.98, 6.314], [8.335, 0.04, 6.038], [10.143, 5.045, 5.929], [10.115, 0.968, 10.905], [5.351, 8.254, 5.883], [5.751, 3.696, 12.366], [7.557, 2.538, 17.876], [2.798, 0.661, 8.142], [9.071, 7.286, 10.038], [8.529, 8.718, 10.696], [2.954, 1.317, 12.069], [9.176, 7.733, 5.727], [5.084, 4.227, 6.668], [10.095, 8.07, 7.024], [2.203, 3.553, 6.26], [0.196, 9.522, 7.379], [6.27, 3.27, 6.1], [4.989, 9.603, 8.093], [4.48, 1.258, 11.532], [9.394, 0.018, 7.293], [8.842, 1.93, 10.49], [4.531, 3.597, 9.808], [2.123, 1.965, 5.955], [2.18, 7.458, 12.96], [9.604, 9.952, 10.759], [4.456, 1.972, 10.046], [6.756, 10.362, 6.377], [8.835, 9.25, 5.109], [0.786, 7.952, 12.299], [3.512, 8.009, 12.249], [10.26, 2.956, 8.751], [2.582, 0.539, 6.542], [6.294, 7.138, 6.6], [2.843, 9.689, 10.365], [7.734, 7.048, 5.919], [4.373, 4.376, 12.958], [8.467, 4.553, 9.817], [9.441, 5.738, 10.474], [7.018, 4.078, 13.209], [2.206, 5.787, 12.816], [1.003, 1.152, 10.059], [10.331, 5.324, 7.531], [3.176, 4.209, 10.626], [0.449, 5.222, 9.96], [8.744, 3.028, 9.285], [5.496, 2.09, 12.458], [3.7, 4.014, 5.852], [5.974, 8.695, 9.072], [2.166, 7.884, 14.486], [1.573, 7.398, 22.587], [5.071, 0.715, 24.114], [-0.177, 1.029, 22.288], [5.07, 3.522, 24.052], [3.383, 2.302, 18.455], [8.574, 2.148, 22.582], [5.534, 2.114, 18.45], [9.874, 3.621, 14.958], [1.571, 0.716, 24.11], [3.315, 3.834, 19.934], [9.236, 9.692, 18.931], [5.074, 8.775, 24.061], [5.074, 7.399, 22.591], [8.605, 4.84, 20.087], [10.202, 6.169, 14.445], [3.324, 10.064, 23.686], [1.605, 7.495, 20.519], [-0.176, 10.066, 23.684], [1.443, 10.002, 19.926], [3.322, 1.03, 22.294], [8.573, 5.963, 24.112], [5.068, 5.962, 24.114], [6.827, 8.807, 22.109], [1.754, 1.06, 18.675], [-0.178, 6.282, 22.292], [8.476, 1.05, 18.797], [8.594, 7.7, 20.421], [1.571, 5.962, 24.108], [3.322, 6.282, 22.292], [1.569, 3.522, 24.047], [6.822, 6.283, 22.299], [1.589, 2.28, 20.391], [3.316, 3.552, 22.097], [-0.18, 4.811, 23.677], [1.466, 4.795, 19.918], [-0.178, 8.802, 22.106], [10.156, 4.678, 18.088], [10.281, 3.591, 19.924], [3.319, 4.812, 23.678], [5.071, 2.148, 22.585], [8.181, 7.791, 16.997], [5.032, 8.055, 20.44], [6.824, 10.065, 23.69], [5.203, 2.571, 20.417], [1.571, 2.147, 22.578], [-0.057, 8.569, 20.043], [1.576, 8.773, 24.056], [8.571, 3.524, 24.051], [10.318, 3.553, 22.094], [1.597, 5.917, 18.132], [6.794, 8.626, 19.754], [9.67, 9.367, 16.835], [4.734, 5.314, 20.454], [6.821, 3.556, 22.099], [6.823, 1.033, 22.301], [8.574, 8.774, 24.064], [10.193, 9.074, 14.93], [6.701, 0.213, 19.344], [6.821, 4.813, 23.683], [6.533, 4.572, 20.221], [3.147, 8.681, 19.922], [3.626, 10.264, 18.654], [8.577, 0.716, 24.112], [9.681, 7.786, 13.435], [1.669, 5.295, 16.32], [1.06, 10.184, 17.135], [3.084, 7.456, 18.369], [8.803, 2.143, 20.469], [3.331, 8.806, 22.104], [0.017, 7.402, 18.338], [8.574, 7.402, 22.592], [5.696, 8.602, 17.948], [3.358, 4.956, 18.267], [9.226, 3.328, 16.793], [4.672, 9.833, 17.27], [5.739, 4.095, 18.426], [5.684, 6.442, 16.332], [8.655, 4.878, 13.815], [7.693, 6.75, 14.374], [4.871, 6.248, 18.251], [5.4, 0.806, 16.874], [0.195, 1.396, 12.379], [1.816, 0.974, 14.39], [3.726, 9.408, 16.006], [8.779, 6.184, 18.535], [8.803, 0.544, 16.776], [8.07, 5.138, 16.574], [6.782, 6.49, 19.123], [-0.07, 2.111, 18.348], [7.311, 6.59, 16.014], [1.805, 9.693, 15.244], [1.055, 4.809, 14.627], [8.223, 8.419, 12.244]]}, "run_times": ["melt and quench of 2 cells with the learned potential PET-MAD, 64 runs (166 atoms): 2,687 to 6,491 s each on 4 vCPUs (AMD EPYC, Intel Xeon).", "r²SCAN relaxation, 128 runs (166 atoms): 112 to 1,077 s each on 16 vCPUs (AMD EPYC, Intel Xeon).", "HSE06 single point, 4 runs (166 atoms): 555 to 1,062 s each on 16 vCPUs (AMD EPYC, Intel Xeon)."]}